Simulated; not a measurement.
{"formula": "LaY2ScSe4", "space_group": "P2/m", "property": "orbital make-up of the electronic states", "method": {"name": "r²SCAN, with Löwdin's projections of the states", "program": "our DFT code", "known_error": "In our tests on 61 crystals, our DFT code and VASP agreed within 0.05 eV on a centre and 1 point on a share nine times in ten, but another choice of orbitals often changes a share by 10 to 60% of itself, and typically moves a centre by 0.1 eV, or by 0.3 for an early metal's d and 0.7 for a metal's p."}, "notes": ["Our DFT code projects the states on free atoms' orbitals, made orthogonal by Löwdin's method, and our own script averages over energy, so counts and shares are approximate.", "A shell's centre is the mean energy of the middle 80% of its filled states, over all its element's atoms, and its marks are the means around their 10% and 90% points. Its count includes its share of the bonds, so a formally empty shell has one too.", "Energies are from the Fermi level, and states are counted down to −12 eV, or −17 for La 5d, Y 4d, Sc 3d and Se 4p. A shell may have gaps between its marks, so its centre is a mean and needn't be a level. Weight in a distant band can pull a mark far out, and the centre too.", "Densities of states are of both spins, and are converged to about 5%, except beside narrow peaks and in dips. Those at the Fermi level are averaged over about 0.1 eV, so beside a steep edge they take in its tail.", "The rest of the states lies in shells that aren't named, such as most elements' outer s, or in no orbital, as between the atoms. Most metals' empty p shells aren't projected on, so their neighbours' counts and shares take in part of that weight.", "The d shells of La, Y and Sc are wide enough to take in part of the neighbours' states, so their weight in the filled states and at the Fermi level can be too high.", "The f shell of La is empty in the free atom, so its count is mixed in from other states, and its weight in the filled states and at the Fermi level depends much on the projection.", "These states are calculated without spin–orbit coupling, which would split Se 4p."], "values": {"filled_shells": {"La 5d": {"electrons_per_atom": 2.3, "centre_eV": null, "lower_mark_eV": null, "upper_mark_eV": -0.3}, "La 4f": {"electrons_per_atom": 0.2, "centre_eV": -2.38, "lower_mark_eV": -5.2, "upper_mark_eV": -0.1}, "Y 4d": {"electrons_per_atom": 2.1, "centre_eV": null, "lower_mark_eV": null, "upper_mark_eV": -0.3}, "Sc 3d": {"electrons_per_atom": 1.9, "centre_eV": -2.68, "lower_mark_eV": -7.4, "upper_mark_eV": -0.1}, "Se 4p": {"electrons_per_atom": 4.6, "centre_eV": -5.03, "lower_mark_eV": -6.2, "upper_mark_eV": -4.1}}, "states_at_the_fermi_level_per_eV_per_atom": 0.59, "mean_states_per_eV_per_atom_in_ranges_from_the_fermi_level": {"−1.5 to 0 eV": 0.31, "−0.3 to 0 eV": 0.52, "0 to 0.3 eV": 0.67, "0 to 1.5 eV": 1.07}, "shares_at_the_fermi_level_percent": {"Y 4d": 34, "Sc 3d": 31, "La 5d": 16, "Se 4p": 6, "La 4f": 5, "the rest": 7}, "states_at_the_fermi_level_per_eV_per_atom_of_its_element": {"La 5d": 0.77, "La 4f": 0.24, "Y 4d": 0.8, "Sc 3d": 1.46, "Se 4p": 0.075}}, "structure": {"cell": {"a": 7.078, "b": 4.079, "c": 7.124, "beta": 109.23}, "sites": [["La", "1a", 0, 0, 0], ["Y", "1e", 0.5, 0.5, 0], ["Y", "1g", 0.5, 0, 0.5], ["Sc", "1f", 0, 0.5, 0.5], ["Se", "2m", 0.2462, 0, 0.7344], ["Se", "2n", 0.2575, 0.5, 0.2672]], "relaxed_in": "r²SCAN", "starting_structure": "a calculated one from the Alexandria database"}, "ground_state": {"method": "r²SCAN", "program": "our DFT code", "energy_above_hull_meV_per_atom": 52, "magnetic_order": "none"}, "notes_on_the_results": {"notes": ["Part of La 5d lies far down, among the s bands, which pull its lower mark down to −10.9 eV, and can pull its centre too, which comes out at −3.81 eV, so neither is given as a value.", "Part of Y 4d lies far down, among the s bands, which pull its lower mark down to −10.6 eV, and can pull its centre too, which comes out at −3.71 eV, so neither is given as a value.", "Within 1.5 eV of the Fermi level the density of states, per eV and atom and averaged over about 0.1 eV, is highest (1.63) at +1.35 eV. Within 1.5 eV of the Fermi level it is lowest (0.12) at the lower end of that range."]}, "run_times": {"this_property": ["Our DFT code, r²SCAN single point with density of states (8 atoms, 324 k-points, 1,600-point k-mesh for the density of states): 42 s on 16 vCPUs (AMD EPYC)."]}}